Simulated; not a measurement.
{"material": "amorphous Ga₀.₆Nb₀.₄O₁.₉ on 4H-SiC", "family": "amorphous insulators on GaN and silicon carbide", "design": {"channel": "4H-SiC", "host": "Ga", "guest": "Nb", "share": 0.4, "nitrogen": 0}, "what": "one periodic stack of amorphous Ga₀.₆Nb₀.₄O₁.₉ and 4H-SiC(0001), with two interfaces", "formula": "Ga22Nb14C120H24O80Si120", "method": "Quenched from the melt with the learned potential PET-MAD, and partly relaxed in r²SCAN with the channel's inner planes held. The barriers use this stack's line-up, HSE06 edges for the channel, and dielectric-dependent PBE0 edges for the vibrating glass. The channel is two mirrored halves, whose backs are capped with hydrogen and face each other across a gap.", "check_against_measurements": {"summary": "Barriers for holes were compared with 18 photoemission values from three groups, mostly of simple oxides on GaN. A change of insulator within one group's values was 0.63 eV off, against 1.03 eV for predicting no change, but among the metal oxides alone it was hardly better than predicting no change. Barriers for electrons failed the same check (1.6 eV off, no better than no change), and oxynitrides, the interface's own dipole and the other properties are unchecked.", "properties": {"barrier for holes": {"bar": "missed, with an error in a change of 0.63 eV, where 0.5 was allowed and predicting no change gives 1.03", "least_change_taken_as_resolved": "0.65 eV"}}, "failed": {"barrier for electrons": "an error in a change of 1.63 eV, against a bar of 0.50 and 1.60 for predicting no change"}}, "known_limit": "Against 12 measured cases on GaN and SiC, ten of this method's conduction edges were within about 0.8 eV, as often high as low. MgO's was about 3 eV too low, and that of an oxide of Al and Ti 1.5 eV too high. So a change in the barrier for electrons between insulators was no better than predicting none.", "caveats": ["By our own rule, a cell is partly crystallised if its cations' strongest Bragg peak is over half a perfect crystal's. Glassy ones have 0.15 to 0.4 of it, and some lie between.", "The hybrid's gaps of these glasses can miss those of real films by about 2 eV either way. Silica's is 9.9 eV against a measured 8.9 (Afanas'ev and Stesmans, 2000), and MgO's barriers on GaN are 2.3 eV for holes and 0.1 for electrons, against a measured 1.2 and 2.8 (Supardan and colleagues, 2019)."], "quench_ps": 13.8, "partly_crystallised": false, "strongest_bragg_peak_of_the_cations": 0.298, "barriers_ev": {"electrons": 0.024, "holes": 2.514}, "r2scan_gap_at_one_k_point_ev": 1.992, "largest_force_left_ev_angstrom": 0.04, "structure_from_learned_potential": {"lattice_angstrom": [[9.228, 5.328, 0.0], [-9.228, 5.328, 0.0], [0.0, 0.0, 45.498]], "sites_fractional": [["Si", 0.9961, 0.5014, 0.603], ["Si", 0.1671, 0.8381, 0.6034], ["Si", 0.9989, 0.999, 0.6028], ["Si", 0.1646, 0.3386, 0.6023], ["Si", 0.3368, 0.6732, 0.6034], ["Si", 0.3356, 0.17, 0.6024], ["Si", 0.5011, 0.5036, 0.6016], ["Si", 0.666, 0.8353, 0.6024], ["Si", 0.5029, 0.0029, 0.6022], ["Si", 0.6633, 0.3311, 0.6018], ["Si", 0.8309, 0.6648, 0.6021], ["Si", 0.8363, 0.1708, 0.6019], ["C", 0.1664, 0.6693, 0.5901], ["C", 0.335, 0.0028, 0.5888], ["C", 0.166, 0.1681, 0.5899], ["C", 0.3332, 0.504, 0.589], ["C", 0.5017, 0.8367, 0.5883], ["C", 0.4993, 0.3345, 0.5881], ["C", 0.6678, 0.6702, 0.5881], ["C", 0.8348, 0.002, 0.589], ["C", 0.6681, 0.1683, 0.5881], ["C", 0.8298, 0.4994, 0.5886], ["C", 0.9985, 0.8332, 0.5887], ["C", 0.9995, 0.3372, 0.5878], ["Si", 0.1666, 0.6671, 0.5478], ["Si", 0.3337, 0.0004, 0.5472], ["Si", 0.1663, 0.1667, 0.5475], ["Si", 0.3331, 0.501, 0.5473], ["Si", 0.5002, 0.8337, 0.547], ["Si", 0.4998, 0.3332, 0.5468], ["Si", 0.667, 0.6675, 0.5469], ["Si", 0.8336, 0.0001, 0.5472], ["Si", 0.6669, 0.1669, 0.5468], ["Si", 0.8326, 0.4998, 0.547], ["Si", 0.9996, 0.8332, 0.5472], ["Si", 0.9999, 0.3342, 0.5468], ["C", 0.1667, 0.5, 0.5333], ["C", 0.3333, 0.8333, 0.5333], ["C", 0.1667, 1.0, 0.5333], ["C", 0.3333, 0.3333, 0.5333], ["C", 0.5, 0.6667, 0.5333], ["C", 0.5, 0.1667, 0.5333], ["C", 0.6667, 0.5, 0.5333], ["C", 0.8333, 0.8333, 0.5333], ["C", 0.6667, 1.0, 0.5333], ["C", 0.8333, 0.3333, 0.5333], ["C", 0.0, 0.6667, 0.5333], ["C", 0.0, 0.1667, 0.5333], ["Si", 0.1667, 0.5, 0.4916], ["Si", 0.3333, 0.8333, 0.4916], ["Si", 0.1667, 1.0, 0.4916], ["Si", 0.3333, 0.3333, 0.4916], ["Si", 0.5, 0.6667, 0.4916], ["Si", 0.5, 0.1667, 0.4916], ["Si", 0.6667, 0.5, 0.4916], ["Si", 0.8333, 0.8333, 0.4916], ["Si", 0.6667, 1.0, 0.4916], ["Si", 0.8333, 0.3333, 0.4916], ["Si", 0.0, 0.6667, 0.4916], ["Si", 0.0, 0.1667, 0.4916], ["C", 0.1667, 0.6667, 0.4778], ["C", 0.3333, 0.0, 0.4778], ["C", 0.1667, 0.1667, 0.4778], ["C", 0.3333, 0.5, 0.4778], ["C", 0.5, 0.8333, 0.4778], ["C", 0.5, 0.3333, 0.4778], ["C", 0.6667, 0.6667, 0.4778], ["C", 0.8333, 0.0, 0.4778], ["C", 0.6667, 0.1667, 0.4778], ["C", 0.8333, 0.5, 0.4778], ["C", 0.0, 0.8333, 0.4778], ["C", 0.0, 0.3333, 0.4778], ["Si", 0.1667, 0.6667, 0.4363], ["Si", 0.3333, 0.0, 0.4363], ["Si", 0.1667, 0.1667, 0.4363], ["Si", 0.3333, 0.5, 0.4363], ["Si", 0.5, 0.8333, 0.4363], ["Si", 0.5, 0.3333, 0.4363], ["Si", 0.6667, 0.6667, 0.4363], ["Si", 0.8333, 0.0, 0.4363], ["Si", 0.6667, 0.1667, 0.4363], ["Si", 0.8333, 0.5, 0.4363], ["Si", 0.0, 0.8333, 0.4363], ["Si", 0.0, 0.3333, 0.4363], ["C", 1.0, 0.5, 0.4226], ["C", 0.1667, 0.8333, 0.4226], ["C", 0.0, 0.0, 0.4226], ["C", 0.1667, 0.3333, 0.4226], ["C", 0.3333, 0.6667, 0.4226], ["C", 0.3333, 0.1667, 0.4226], ["C", 0.5, 0.5, 0.4226], ["C", 0.6667, 0.8333, 0.4226], ["C", 0.5, 1.0, 0.4226], ["C", 0.6667, 0.3333, 0.4226], ["C", 0.8333, 0.6667, 0.4226], ["C", 0.8333, 0.1667, 0.4226], ["Si", 1.0, 0.5, 0.381], ["Si", 0.1667, 0.8333, 0.381], ["Si", 0.0, 0.0, 0.381], ["Si", 0.1667, 0.3333, 0.381], ["Si", 0.3333, 0.6667, 0.381], ["Si", 0.3333, 0.1667, 0.381], ["Si", 0.5, 0.5, 0.381], ["Si", 0.6667, 0.8333, 0.381], ["Si", 0.5, 1.0, 0.381], ["Si", 0.6667, 0.3333, 0.381], ["Si", 0.8333, 0.6667, 0.381], ["Si", 0.8333, 0.1667, 0.381], ["C", 0.1667, 0.6667, 0.3671], ["C", 0.3333, 0.0, 0.3671], ["C", 0.1667, 0.1667, 0.3671], ["C", 0.3333, 0.5, 0.3671], ["C", 0.5, 0.8333, 0.3671], ["C", 0.5, 0.3333, 0.3671], ["C", 0.6667, 0.6667, 0.3671], ["C", 0.8333, 0.0, 0.3671], ["C", 0.6667, 0.1667, 0.3671], ["C", 0.8333, 0.5, 0.3671], ["C", 0.0, 0.8333, 0.3671], ["C", 0.0, 0.3333, 0.3671], ["H", 0.1667, 0.6667, 0.3436], ["H", 0.3333, 0.0, 0.3436], ["H", 0.1667, 0.1667, 0.3436], ["H", 0.3333, 0.5, 0.3436], ["H", 0.5, 0.8333, 0.3436], ["H", 0.5, 0.3333, 0.3436], ["H", 0.6667, 0.6667, 0.3436], ["H", 0.8333, 0.0, 0.3436], ["H", 0.6667, 0.1667, 0.3436], ["H", 0.8333, 0.5, 0.3436], ["H", 0.0, 0.8333, 0.3436], ["H", 0.0, 0.3333, 0.3436], ["Si", 0.9965, 0.5007, 0.0004], ["Si", 0.1644, 0.8349, 0.0021], ["Si", 0.9964, 0.9999, 0.0003], ["Si", 0.1649, 0.3382, 0.9984], ["Si", 0.3291, 0.6661, 0.9993], ["Si", 0.3335, 0.1667, 0.9988], ["Si", 0.5049, 0.5051, 0.9971], ["Si", 0.6645, 0.8385, 0.9997], ["Si", 0.4965, 0.001, 0.0007], ["Si", 0.664, 0.3344, 0.0004], ["Si", 0.835, 0.6691, 0.0001], ["Si", 0.8294, 0.1683, 0.0006], ["C", 0.1639, 0.666, 0.0142], ["C", 0.3323, 0.0018, 0.0146], ["C", 0.1655, 0.169, 0.0118], ["C", 0.3351, 0.5015, 0.0122], ["C", 0.4961, 0.8333, 0.0134], ["C", 0.4987, 0.3361, 0.0129], ["C", 0.6673, 0.6714, 0.0128], ["C", 0.8315, 0.0025, 0.0139], ["C", 0.6634, 0.1677, 0.0145], ["C", 0.831, 0.5002, 0.0141], ["C", 0.998, 0.8357, 0.0147], ["C", 0.9982, 0.3342, 0.0138], ["Si", 0.1663, 0.6661, 0.0555], ["Si", 0.3337, 0.0008, 0.0556], ["Si", 0.1667, 0.1674, 0.0545], ["Si", 0.334, 0.5001, 0.0544], ["Si", 0.499, 0.8329, 0.0551], ["Si", 0.4997, 0.3341, 0.0547], ["Si", 0.6664, 0.6673, 0.0547], ["Si", 0.833, 0.0002, 0.0554], ["Si", 0.666, 0.167, 0.0556], ["Si", 0.8328, 0.4998, 0.0554], ["Si", 0.9993, 0.8338, 0.0557], ["Si", 0.9998, 0.3335, 0.0552], ["C", 0.1667, 0.5, 0.0691], ["C", 0.3333, 0.8333, 0.0691], ["C", 0.1667, 1.0, 0.0691], ["C", 0.3333, 0.3333, 0.0691], ["C", 0.5, 0.6667, 0.0691], ["C", 0.5, 0.1667, 0.0691], ["C", 0.6667, 0.5, 0.0691], ["C", 0.8333, 0.8333, 0.0691], ["C", 0.6667, 1.0, 0.0691], ["C", 0.8333, 0.3333, 0.0691], ["C", 0.0, 0.6667, 0.0691], ["C", 0.0, 0.1667, 0.0691], ["Si", 0.1667, 0.5, 0.1107], ["Si", 0.3333, 0.8333, 0.1107], ["Si", 0.1667, 1.0, 0.1107], ["Si", 0.3333, 0.3333, 0.1107], ["Si", 0.5, 0.6667, 0.1107], ["Si", 0.5, 0.1667, 0.1107], ["Si", 0.6667, 0.5, 0.1107], ["Si", 0.8333, 0.8333, 0.1107], ["Si", 0.6667, 1.0, 0.1107], ["Si", 0.8333, 0.3333, 0.1107], ["Si", 0.0, 0.6667, 0.1107], ["Si", 0.0, 0.1667, 0.1107], ["C", 0.1667, 0.6667, 0.1245], ["C", 0.3333, 0.0, 0.1245], ["C", 0.1667, 0.1667, 0.1245], ["C", 0.3333, 0.5, 0.1245], ["C", 0.5, 0.8333, 0.1245], ["C", 0.5, 0.3333, 0.1245], ["C", 0.6667, 0.6667, 0.1245], ["C", 0.8333, 0.0, 0.1245], ["C", 0.6667, 0.1667, 0.1245], ["C", 0.8333, 0.5, 0.1245], ["C", 0.0, 0.8333, 0.1245], ["C", 0.0, 0.3333, 0.1245], ["Si", 0.1667, 0.6667, 0.166], ["Si", 0.3333, 0.0, 0.166], ["Si", 0.1667, 0.1667, 0.166], ["Si", 0.3333, 0.5, 0.166], ["Si", 0.5, 0.8333, 0.166], ["Si", 0.5, 0.3333, 0.166], ["Si", 0.6667, 0.6667, 0.166], ["Si", 0.8333, 0.0, 0.166], ["Si", 0.6667, 0.1667, 0.166], ["Si", 0.8333, 0.5, 0.166], ["Si", 0.0, 0.8333, 0.166], ["Si", 0.0, 0.3333, 0.166], ["C", 1.0, 0.5, 0.1797], ["C", 0.1667, 0.8333, 0.1797], ["C", 0.0, 0.0, 0.1797], ["C", 0.1667, 0.3333, 0.1797], ["C", 0.3333, 0.6667, 0.1797], ["C", 0.3333, 0.1667, 0.1797], ["C", 0.5, 0.5, 0.1797], ["C", 0.6667, 0.8333, 0.1797], ["C", 0.5, 1.0, 0.1797], ["C", 0.6667, 0.3333, 0.1797], ["C", 0.8333, 0.6667, 0.1797], ["C", 0.8333, 0.1667, 0.1797], ["Si", 1.0, 0.5, 0.2214], ["Si", 0.1667, 0.8333, 0.2214], ["Si", 0.0, 0.0, 0.2214], ["Si", 0.1667, 0.3333, 0.2214], ["Si", 0.3333, 0.6667, 0.2214], ["Si", 0.3333, 0.1667, 0.2214], ["Si", 0.5, 0.5, 0.2214], ["Si", 0.6667, 0.8333, 0.2214], ["Si", 0.5, 1.0, 0.2214], ["Si", 0.6667, 0.3333, 0.2214], ["Si", 0.8333, 0.6667, 0.2214], ["Si", 0.8333, 0.1667, 0.2214], ["C", 0.1667, 0.6667, 0.2352], ["C", 0.3333, 0.0, 0.2352], ["C", 0.1667, 0.1667, 0.2352], ["C", 0.3333, 0.5, 0.2352], ["C", 0.5, 0.8333, 0.2352], ["C", 0.5, 0.3333, 0.2352], ["C", 0.6667, 0.6667, 0.2352], ["C", 0.8333, 0.0, 0.2352], ["C", 0.6667, 0.1667, 0.2352], ["C", 0.8333, 0.5, 0.2352], ["C", 0.0, 0.8333, 0.2352], ["C", 0.0, 0.3333, 0.2352], ["H", 0.1667, 0.6667, 0.2587], ["H", 0.3333, 0.0, 0.2587], ["H", 0.1667, 0.1667, 0.2587], ["H", 0.3333, 0.5, 0.2587], ["H", 0.5, 0.8333, 0.2587], ["H", 0.5, 0.3333, 0.2587], ["H", 0.6667, 0.6667, 0.2587], ["H", 0.8333, 0.0, 0.2587], ["H", 0.6667, 0.1667, 0.2587], ["H", 0.8333, 0.5, 0.2587], ["H", 0.0, 0.8333, 0.2587], ["H", 0.0, 0.3333, 0.2587], ["O", 0.6435, 0.1655, 0.9209], ["O", 0.6296, 0.0195, 0.6879], ["O", 0.8375, 0.3324, 0.6813], ["Nb", 0.6012, 0.3692, 0.7317], ["Ga", 0.1398, 0.6867, 0.7021], ["Nb", 0.917, 0.9503, 0.9251], ["O", 0.9557, 0.5842, 0.7834], ["O", 0.2576, 0.4299, 0.7337], ["Ga", 0.1604, 0.6338, 0.778], ["O", 0.9757, 0.4929, 0.6386], ["O", 0.8702, 0.0618, 0.7975], ["O", 0.7122, 0.6801, 0.8065], ["Ga", 0.3429, 0.8374, 0.8917], ["Ga", 0.8866, 0.6738, 0.8076], ["O", 0.9279, 0.8685, 0.7577], ["O", 0.3096, 0.6544, 0.9632], ["O", 0.1793, 0.06, 0.6964], ["Nb", 0.0181, 0.0294, 0.7849], ["O", 0.6209, 0.6147, 0.8691], ["O", 0.3406, 0.1588, 0.9634], ["O", 0.4236, 0.2576, 0.9086], ["O", 0.7759, 0.9393, 0.8513], ["O", 0.6472, 0.315, 0.6385], ["O", 0.6608, 0.8631, 0.9636], ["Ga", 0.6855, 0.1708, 0.66], ["O", 0.1218, 0.179, 0.758], ["O", 0.9884, 0.49, 0.9639], ["Ga", 0.8124, 0.3192, 0.9426], ["Ga", 0.2106, 0.3871, 0.7733], ["Ga", 0.8405, 0.515, 0.6696], ["O", 0.6568, 0.3381, 0.7708], ["O", 0.9955, 0.9825, 0.6401], ["O", 0.3303, 0.6043, 0.778], ["O", 0.7952, 0.8004, 0.6945], ["O", 0.159, 0.362, 0.9626], ["O", 0.8131, 0.1663, 0.9647], ["Ga", 0.1584, 0.8386, 0.9297], ["Nb", 0.7568, 0.7717, 0.7338], ["Ga", 0.1798, 0.01, 0.6588], ["O", 0.3858, 0.1124, 0.8067], ["O", 0.1546, 0.1488, 0.8135], ["O", 0.9811, 0.9928, 0.9638], ["Nb", 0.7958, 0.1057, 0.832], ["O", 0.4984, 0.7103, 0.8244], ["Ga", 0.6928, 0.5864, 0.9393], ["O", 0.7674, 0.2556, 0.8102], ["O", 0.5827, 0.0158, 0.8271], ["O", 0.0467, 0.2304, 0.6947], ["O", 0.8448, 0.6675, 0.9648], ["O", 0.8533, 0.5878, 0.8456], ["O", 0.0711, 0.9209, 0.9082], ["O", 0.3088, 0.8472, 0.6866], ["O", 0.1464, 0.3454, 0.6376], ["Nb", 0.0258, 0.3564, 0.6685], ["O", 0.9686, 0.6623, 0.6926], ["O", 0.5643, 0.0354, 0.7652], ["O", 0.3777, 0.4057, 0.7987], ["Ga", 0.673, 0.7531, 0.8411], ["O", 0.5598, 0.6796, 0.7525], ["O", 0.6494, 0.443, 0.6873], ["O", 0.5511, 0.3384, 0.8442], ["O", 0.6713, 0.8368, 0.6387], ["O", 0.8461, 0.2587, 0.7467], ["Nb", 0.6337, 0.9837, 0.9348], ["O", 0.9606, 0.3723, 0.9163], ["Ga", 0.2302, 0.925, 0.824], ["Nb", 0.2496, 0.1288, 0.8925], ["Nb", 0.1616, 0.5112, 0.937], ["Ga", 0.4999, 0.3632, 0.6597], ["O", 0.8408, 0.1802, 0.6378], ["O", 0.2154, 0.4572, 0.9033], ["O", 0.5208, 0.0109, 0.6382], ["O", 0.5089, 0.8568, 0.9071], ["Nb", 0.6868, 0.0936, 0.733], ["Nb", 0.2232, 0.2466, 0.7113], ["O", 0.2728, 0.8087, 0.799], ["O", 0.3317, 0.9905, 0.9116], ["O", 0.5112, 0.505, 0.6366], ["O", 0.0782, 0.147, 0.9031], ["Ga", 0.5069, 0.61, 0.7907], ["O", 0.3397, 0.1744, 0.6393], ["O", 0.8109, 0.0425, 0.914], ["O", 0.0409, 0.8699, 0.8098], ["O", 0.5971, 0.205, 0.716], ["O", 0.7267, 0.5802, 0.7381], ["O", 0.3042, 0.8278, 0.8531], ["O", 0.5004, 0.0061, 0.9643], ["O", 0.9317, 0.2394, 0.8574], ["Ga", 0.5727, 0.1599, 0.795], ["O", 0.1704, 0.8579, 0.6388], ["O", 0.7226, 0.4818, 0.9093], ["O", 0.5269, 0.5168, 0.9613], ["O", 0.2148, 0.682, 0.7384], ["O", 0.8271, 0.6611, 0.6389], ["Ga", 0.8716, 0.3787, 0.7791], ["O", 0.6637, 0.332, 0.9636], ["Nb", 0.4596, 0.8355, 0.6714], ["Ga", 0.8186, 0.8188, 0.6558], ["Ga", 0.4244, 0.8298, 0.8232], ["O", 0.2596, 0.0546, 0.8555], ["O", 0.0674, 0.4247, 0.7862], ["Ga", 0.3684, 0.6326, 0.7353], ["O", 0.2854, 0.2944, 0.864], ["O", 0.3476, 0.3476, 0.6829], ["O", 0.3601, 0.7024, 0.6388], ["O", 0.1448, 0.5253, 0.686], ["O", 0.1574, 0.8347, 0.9674], ["O", 0.1831, 0.695, 0.9134], ["O", 0.4094, 0.2984, 0.7363], ["Ga", 0.039, 0.2907, 0.8913], ["Ga", 0.4824, 0.1697, 0.9386], ["O", 0.772, 0.7668, 0.9186], ["Nb", 0.3503, 0.2599, 0.829], ["Nb", 0.6893, 0.4896, 0.8688], ["O", 0.4638, 0.7168, 0.7002], ["O", 0.7396, 0.9497, 0.7355]]}, "structure_after_r2scan": {"lattice_angstrom": [[9.228, 5.328, 0.0], [-9.228, 5.328, 0.0], [0.0, 0.0, 45.498]], "sites_fractional": [["Si", 0.9967, 0.4981, 0.6031], ["Si", 0.1675, 0.8344, 0.6032], ["Si", 0.9991, 0.9959, 0.6027], ["Si", 0.1652, 0.3351, 0.602], ["Si", 0.3372, 0.6697, 0.6031], ["Si", 0.3358, 0.1667, 0.6021], ["Si", 0.5018, 0.5003, 0.6019], ["Si", 0.6663, 0.832, 0.6025], ["Si", 0.5033, 0.9999, 0.6024], ["Si", 0.6641, 0.3283, 0.6017], ["Si", 0.8319, 0.6618, 0.6021], ["Si", 0.8371, 0.1677, 0.6018], ["C", 0.1667, 0.6662, 0.5901], ["C", 0.3355, 0.9999, 0.5889], ["C", 0.1663, 0.1654, 0.5898], ["C", 0.3342, 0.501, 0.5891], ["C", 0.5021, 0.8341, 0.5884], ["C", 0.5, 0.332, 0.5882], ["C", 0.6681, 0.6672, 0.5883], ["C", 0.8347, 0.9991, 0.5891], ["C", 0.6686, 0.1655, 0.5883], ["C", 0.8307, 0.4967, 0.5887], ["C", 0.9992, 0.8306, 0.5886], ["C", 0.0002, 0.3345, 0.5878], ["Si", 0.1666, 0.6664, 0.5478], ["Si", 0.3339, 0.9999, 0.5472], ["Si", 0.1663, 0.1661, 0.5474], ["Si", 0.3333, 0.5005, 0.5473], ["Si", 0.5005, 0.8334, 0.547], ["Si", 0.4999, 0.3328, 0.5469], ["Si", 0.667, 0.667, 0.547], ["Si", 0.8336, 0.9996, 0.5472], ["Si", 0.6669, 0.1664, 0.5469], ["Si", 0.8327, 0.4993, 0.5471], ["Si", 0.9996, 0.8327, 0.5471], ["Si", 0.9999, 0.3338, 0.5469], ["C", 0.1667, 0.5, 0.5333], ["C", 0.3333, 0.8333, 0.5333], ["C", 0.1667, 1.0, 0.5333], ["C", 0.3333, 0.3333, 0.5333], ["C", 0.5, 0.6667, 0.5333], ["C", 0.5, 0.1667, 0.5333], ["C", 0.6667, 0.5, 0.5333], ["C", 0.8333, 0.8333, 0.5333], ["C", 0.6667, 1.0, 0.5333], ["C", 0.8333, 0.3333, 0.5333], ["C", 0.0, 0.6667, 0.5333], ["C", 0.0, 0.1667, 0.5333], ["Si", 0.1667, 0.5, 0.4916], ["Si", 0.3333, 0.8333, 0.4916], ["Si", 0.1667, 1.0, 0.4916], ["Si", 0.3333, 0.3333, 0.4916], ["Si", 0.5, 0.6667, 0.4916], ["Si", 0.5, 0.1667, 0.4916], ["Si", 0.6667, 0.5, 0.4916], ["Si", 0.8333, 0.8333, 0.4916], ["Si", 0.6667, 1.0, 0.4916], ["Si", 0.8333, 0.3333, 0.4916], ["Si", 0.0, 0.6667, 0.4916], ["Si", 0.0, 0.1667, 0.4916], ["C", 0.1667, 0.6667, 0.4778], ["C", 0.3333, 0.0, 0.4778], ["C", 0.1667, 0.1667, 0.4778], ["C", 0.3333, 0.5, 0.4778], ["C", 0.5, 0.8333, 0.4778], ["C", 0.5, 0.3333, 0.4778], ["C", 0.6667, 0.6667, 0.4778], ["C", 0.8333, 0.0, 0.4778], ["C", 0.6667, 0.1667, 0.4778], ["C", 0.8333, 0.5, 0.4778], ["C", 0.0, 0.8333, 0.4778], ["C", 0.0, 0.3333, 0.4778], ["Si", 0.1667, 0.6667, 0.4363], ["Si", 0.3333, 0.0, 0.4363], ["Si", 0.1667, 0.1667, 0.4363], ["Si", 0.3333, 0.5, 0.4363], ["Si", 0.5, 0.8333, 0.4363], ["Si", 0.5, 0.3333, 0.4363], ["Si", 0.6667, 0.6667, 0.4363], ["Si", 0.8333, 0.0, 0.4363], ["Si", 0.6667, 0.1667, 0.4363], ["Si", 0.8333, 0.5, 0.4363], ["Si", 0.0, 0.8333, 0.4363], ["Si", 0.0, 0.3333, 0.4363], ["C", 1.0, 0.5, 0.4226], ["C", 0.1667, 0.8333, 0.4226], ["C", 0.0, 0.0, 0.4226], ["C", 0.1667, 0.3333, 0.4226], ["C", 0.3333, 0.6667, 0.4226], ["C", 0.3333, 0.1667, 0.4226], ["C", 0.5, 0.5, 0.4226], ["C", 0.6667, 0.8333, 0.4226], ["C", 0.5, 1.0, 0.4226], ["C", 0.6667, 0.3333, 0.4226], ["C", 0.8333, 0.6667, 0.4226], ["C", 0.8333, 0.1667, 0.4226], ["Si", 1.0, 0.5, 0.381], ["Si", 0.1667, 0.8333, 0.381], ["Si", 0.0, 0.0, 0.381], ["Si", 0.1667, 0.3333, 0.381], ["Si", 0.3333, 0.6667, 0.381], ["Si", 0.3333, 0.1667, 0.381], ["Si", 0.5, 0.5, 0.381], ["Si", 0.6667, 0.8333, 0.381], ["Si", 0.5, 1.0, 0.381], ["Si", 0.6667, 0.3333, 0.381], ["Si", 0.8333, 0.6667, 0.381], ["Si", 0.8333, 0.1667, 0.381], ["C", 0.1667, 0.6667, 0.3671], ["C", 0.3333, 0.0, 0.3671], ["C", 0.1667, 0.1667, 0.3671], ["C", 0.3333, 0.5, 0.3671], ["C", 0.5, 0.8333, 0.3671], ["C", 0.5, 0.3333, 0.3671], ["C", 0.6667, 0.6667, 0.3671], ["C", 0.8333, 0.0, 0.3671], ["C", 0.6667, 0.1667, 0.3671], ["C", 0.8333, 0.5, 0.3671], ["C", 0.0, 0.8333, 0.3671], ["C", 0.0, 0.3333, 0.3671], ["H", 0.1667, 0.6667, 0.3436], ["H", 0.3333, 0.0, 0.3436], ["H", 0.1667, 0.1667, 0.3436], ["H", 0.3333, 0.5, 0.3436], ["H", 0.5, 0.8333, 0.3436], ["H", 0.5, 0.3333, 0.3436], ["H", 0.6667, 0.6667, 0.3436], ["H", 0.8333, 0.0, 0.3436], ["H", 0.6667, 0.1667, 0.3436], ["H", 0.8333, 0.5, 0.3436], ["H", 0.0, 0.8333, 0.3436], ["H", 0.0, 0.3333, 0.3436], ["Si", 0.9974, 0.4994, 0.0005], ["Si", 0.1653, 0.8338, 0.0018], ["Si", 0.9972, 0.9982, 0.0004], ["Si", 0.1657, 0.3361, 0.999], ["Si", 0.3293, 0.6642, 0.9993], ["Si", 0.3343, 0.1656, 0.9988], ["Si", 0.5055, 0.5035, 0.9973], ["Si", 0.6653, 0.837, 0.0001], ["Si", 0.4973, 0.9998, 0.0008], ["Si", 0.6646, 0.3331, 0.0007], ["Si", 0.8358, 0.6677, 0.0002], ["Si", 0.8301, 0.1672, 0.0007], ["C", 0.1646, 0.6652, 0.014], ["C", 0.3328, 0.0005, 0.0144], ["C", 0.1661, 0.1674, 0.0118], ["C", 0.3357, 0.5002, 0.0123], ["C", 0.4964, 0.8318, 0.0132], ["C", 0.4991, 0.3348, 0.013], ["C", 0.6681, 0.6702, 0.0128], ["C", 0.8325, 0.0015, 0.0138], ["C", 0.6641, 0.1665, 0.0145], ["C", 0.8319, 0.4991, 0.014], ["C", 0.999, 0.8344, 0.0146], ["C", 0.9987, 0.3331, 0.0138], ["Si", 0.1662, 0.6659, 0.0554], ["Si", 0.3336, 0.0004, 0.0555], ["Si", 0.1668, 0.167, 0.0545], ["Si", 0.3342, 0.4999, 0.0545], ["Si", 0.4989, 0.8325, 0.0551], ["Si", 0.4997, 0.3337, 0.0548], ["Si", 0.6666, 0.6672, 0.0548], ["Si", 0.8332, 0.0001, 0.0554], ["Si", 0.666, 0.1667, 0.0556], ["Si", 0.8331, 0.4996, 0.0554], ["Si", 0.9994, 0.8335, 0.0556], ["Si", 0.9998, 0.3332, 0.0552], ["C", 0.1667, 0.5, 0.0691], ["C", 0.3333, 0.8333, 0.0691], ["C", 0.1667, 1.0, 0.0691], ["C", 0.3333, 0.3333, 0.0691], ["C", 0.5, 0.6667, 0.0691], ["C", 0.5, 0.1667, 0.0691], ["C", 0.6667, 0.5, 0.0691], ["C", 0.8333, 0.8333, 0.0691], ["C", 0.6667, 1.0, 0.0691], ["C", 0.8333, 0.3333, 0.0691], ["C", 0.0, 0.6667, 0.0691], ["C", 0.0, 0.1667, 0.0691], ["Si", 0.1667, 0.5, 0.1107], ["Si", 0.3333, 0.8333, 0.1107], ["Si", 0.1667, 1.0, 0.1107], ["Si", 0.3333, 0.3333, 0.1107], ["Si", 0.5, 0.6667, 0.1107], ["Si", 0.5, 0.1667, 0.1107], ["Si", 0.6667, 0.5, 0.1107], ["Si", 0.8333, 0.8333, 0.1107], ["Si", 0.6667, 1.0, 0.1107], ["Si", 0.8333, 0.3333, 0.1107], ["Si", 0.0, 0.6667, 0.1107], ["Si", 0.0, 0.1667, 0.1107], ["C", 0.1667, 0.6667, 0.1245], ["C", 0.3333, 0.0, 0.1245], ["C", 0.1667, 0.1667, 0.1245], ["C", 0.3333, 0.5, 0.1245], ["C", 0.5, 0.8333, 0.1245], ["C", 0.5, 0.3333, 0.1245], ["C", 0.6667, 0.6667, 0.1245], ["C", 0.8333, 0.0, 0.1245], ["C", 0.6667, 0.1667, 0.1245], ["C", 0.8333, 0.5, 0.1245], ["C", 0.0, 0.8333, 0.1245], ["C", 0.0, 0.3333, 0.1245], ["Si", 0.1667, 0.6667, 0.166], ["Si", 0.3333, 0.0, 0.166], ["Si", 0.1667, 0.1667, 0.166], ["Si", 0.3333, 0.5, 0.166], ["Si", 0.5, 0.8333, 0.166], ["Si", 0.5, 0.3333, 0.166], ["Si", 0.6667, 0.6667, 0.166], ["Si", 0.8333, 0.0, 0.166], ["Si", 0.6667, 0.1667, 0.166], ["Si", 0.8333, 0.5, 0.166], ["Si", 0.0, 0.8333, 0.166], ["Si", 0.0, 0.3333, 0.166], ["C", 1.0, 0.5, 0.1797], ["C", 0.1667, 0.8333, 0.1797], ["C", 0.0, 0.0, 0.1797], ["C", 0.1667, 0.3333, 0.1797], ["C", 0.3333, 0.6667, 0.1797], ["C", 0.3333, 0.1667, 0.1797], ["C", 0.5, 0.5, 0.1797], ["C", 0.6667, 0.8333, 0.1797], ["C", 0.5, 1.0, 0.1797], ["C", 0.6667, 0.3333, 0.1797], ["C", 0.8333, 0.6667, 0.1797], ["C", 0.8333, 0.1667, 0.1797], ["Si", 1.0, 0.5, 0.2214], ["Si", 0.1667, 0.8333, 0.2214], ["Si", 0.0, 0.0, 0.2214], ["Si", 0.1667, 0.3333, 0.2214], ["Si", 0.3333, 0.6667, 0.2214], ["Si", 0.3333, 0.1667, 0.2214], ["Si", 0.5, 0.5, 0.2214], ["Si", 0.6667, 0.8333, 0.2214], ["Si", 0.5, 1.0, 0.2214], ["Si", 0.6667, 0.3333, 0.2214], ["Si", 0.8333, 0.6667, 0.2214], ["Si", 0.8333, 0.1667, 0.2214], ["C", 0.1667, 0.6667, 0.2352], ["C", 0.3333, 0.0, 0.2352], ["C", 0.1667, 0.1667, 0.2352], ["C", 0.3333, 0.5, 0.2352], ["C", 0.5, 0.8333, 0.2352], ["C", 0.5, 0.3333, 0.2352], ["C", 0.6667, 0.6667, 0.2352], ["C", 0.8333, 0.0, 0.2352], ["C", 0.6667, 0.1667, 0.2352], ["C", 0.8333, 0.5, 0.2352], ["C", 0.0, 0.8333, 0.2352], ["C", 0.0, 0.3333, 0.2352], ["H", 0.1667, 0.6667, 0.2587], ["H", 0.3333, 0.0, 0.2587], ["H", 0.1667, 0.1667, 0.2587], ["H", 0.3333, 0.5, 0.2587], ["H", 0.5, 0.8333, 0.2587], ["H", 0.5, 0.3333, 0.2587], ["H", 0.6667, 0.6667, 0.2587], ["H", 0.8333, 0.0, 0.2587], ["H", 0.6667, 0.1667, 0.2587], ["H", 0.8333, 0.5, 0.2587], ["H", 0.0, 0.8333, 0.2587], ["H", 0.0, 0.3333, 0.2587], ["O", 0.6466, 0.1642, 0.921], ["O", 0.6372, 0.0047, 0.6871], ["O", 0.8394, 0.3219, 0.6813], ["Nb", 0.6046, 0.3509, 0.7308], ["Ga", 0.1445, 0.6738, 0.7019], ["Nb", 0.9207, 0.9434, 0.925], ["O", 0.9585, 0.5642, 0.7839], ["O", 0.2646, 0.4158, 0.7332], ["Ga", 0.1628, 0.6139, 0.7777], ["O", 0.9758, 0.4858, 0.6388], ["O", 0.8799, 0.0436, 0.7982], ["O", 0.717, 0.6622, 0.8067], ["Ga", 0.3476, 0.8297, 0.892], ["Ga", 0.891, 0.6558, 0.8079], ["O", 0.9327, 0.8495, 0.7578], ["O", 0.3103, 0.6498, 0.9632], ["O", 0.1797, 0.0456, 0.6961], ["Nb", 0.0259, 0.0114, 0.7845], ["O", 0.6222, 0.5963, 0.8692], ["O", 0.3429, 0.1589, 0.9633], ["O", 0.427, 0.249, 0.9081], ["O", 0.7753, 0.9199, 0.8515], ["O", 0.6494, 0.3109, 0.6386], ["O", 0.662, 0.8616, 0.9639], ["Ga", 0.6862, 0.1611, 0.6603], ["O", 0.1273, 0.1629, 0.7574], ["O", 0.9907, 0.4874, 0.9636], ["Ga", 0.8139, 0.3191, 0.9423], ["Ga", 0.2142, 0.3685, 0.7726], ["Ga", 0.844, 0.5058, 0.6691], ["O", 0.6629, 0.3164, 0.7699], ["O", 0.9957, 0.9777, 0.6401], ["O", 0.333, 0.5841, 0.7778], ["O", 0.7997, 0.7825, 0.6942], ["O", 0.1597, 0.3561, 0.963], ["O", 0.8141, 0.1661, 0.9647], ["Ga", 0.1596, 0.8287, 0.9295], ["Nb", 0.7627, 0.7539, 0.7335], ["Ga", 0.1805, 0.0036, 0.6579], ["O", 0.3941, 0.0924, 0.8074], ["O", 0.1652, 0.1294, 0.8123], ["O", 0.9825, 0.9886, 0.9638], ["Nb", 0.8015, 0.0881, 0.832], ["O", 0.4991, 0.6877, 0.8243], ["Ga", 0.6939, 0.5822, 0.9396], ["O", 0.7728, 0.2338, 0.8096], ["O", 0.5875, 0.9935, 0.825], ["O", 0.0501, 0.2186, 0.6944], ["O", 0.8463, 0.6653, 0.9648], ["O", 0.8558, 0.5714, 0.8463], ["O", 0.072, 0.9105, 0.9079], ["O", 0.3142, 0.8347, 0.6869], ["O", 0.1484, 0.3386, 0.6375], ["Nb", 0.0266, 0.3437, 0.6682], ["O", 0.9704, 0.6467, 0.6937], ["O", 0.5645, 0.0124, 0.7635], ["O", 0.3852, 0.3875, 0.7983], ["Ga", 0.6741, 0.7339, 0.8409], ["O", 0.5655, 0.6672, 0.7523], ["O", 0.6516, 0.4312, 0.6876], ["O", 0.5567, 0.3196, 0.8452], ["O", 0.6713, 0.8312, 0.639], ["O", 0.8491, 0.2372, 0.746], ["Nb", 0.6403, 0.9838, 0.9354], ["O", 0.9619, 0.3659, 0.9161], ["Ga", 0.2362, 0.908, 0.8244], ["Nb", 0.2527, 0.116, 0.8923], ["Nb", 0.1627, 0.5032, 0.9376], ["Ga", 0.5038, 0.3562, 0.6591], ["O", 0.843, 0.1751, 0.6379], ["O", 0.2146, 0.4447, 0.9039], ["O", 0.5221, 0.005, 0.6387], ["O", 0.5147, 0.8554, 0.9079], ["Nb", 0.6904, 0.0736, 0.732], ["Nb", 0.2252, 0.2316, 0.7111], ["O", 0.2731, 0.7859, 0.7995], ["O", 0.3322, 0.9814, 0.9113], ["O", 0.5123, 0.4994, 0.637], ["O", 0.0822, 0.1373, 0.9029], ["Ga", 0.5108, 0.5919, 0.7901], ["O", 0.3402, 0.168, 0.639], ["O", 0.8185, 0.041, 0.9145], ["O", 0.0458, 0.8515, 0.8101], ["O", 0.6011, 0.1872, 0.7149], ["O", 0.7281, 0.5624, 0.7388], ["O", 0.314, 0.8169, 0.8532], ["O", 0.5029, 0.0056, 0.9642], ["O", 0.9357, 0.2222, 0.8576], ["Ga", 0.5779, 0.135, 0.794], ["O", 0.1698, 0.8503, 0.6387], ["O", 0.7298, 0.4765, 0.9104], ["O", 0.5278, 0.5144, 0.9615], ["O", 0.2193, 0.6665, 0.7383], ["O", 0.8291, 0.6563, 0.6389], ["Ga", 0.8724, 0.3586, 0.7782], ["O", 0.6646, 0.3305, 0.9638], ["Nb", 0.4637, 0.8231, 0.6708], ["Ga", 0.8192, 0.8124, 0.6556], ["Ga", 0.4269, 0.8086, 0.8228], ["O", 0.2623, 0.0382, 0.8556], ["O", 0.0694, 0.4048, 0.7849], ["Ga", 0.374, 0.6188, 0.7348], ["O", 0.2906, 0.2785, 0.8628], ["O", 0.351, 0.334, 0.6831], ["O", 0.3605, 0.6941, 0.6386], ["O", 0.147, 0.5125, 0.6859], ["O", 0.1611, 0.8361, 0.967], ["O", 0.1861, 0.6865, 0.9132], ["O", 0.4133, 0.2786, 0.7359], ["Ga", 0.038, 0.279, 0.8922], ["Ga", 0.4876, 0.1698, 0.9397], ["O", 0.7722, 0.7613, 0.9184], ["Nb", 0.3604, 0.2437, 0.8286], ["Nb", 0.6934, 0.4741, 0.8697], ["O", 0.4678, 0.7035, 0.6996], ["O", 0.7464, 0.9324, 0.7348]]}, "definitions": "The barrier for holes is the channel's valence edge less the insulator's, and that for electrons is the insulator's conduction edge less the channel's. By our own rule, the glass's valence edge passes over one filled level for every 20 anions, which in oxides usually puts it 0.2 to 0.7 eV under the highest, and with nitrogen can put it further. Its conduction edge passes over up to as many empty levels that are spread over fewer than ten atoms.", "run_times": ["r²SCAN and HSE06 on the channel's crystal (8 atoms): 8 s on 16 vCPUs (Intel Xeon).", "melt, quench and vibrations of the glass with PET-MAD, 6 runs (110 atoms): 2,118 to 2,703 s each on 4 vCPUs (AMD EPYC).", "r²SCAN relaxation of the glass in the DFT code, 6 runs (110 atoms): 186 to 774 s each on 16 vCPUs (AMD EPYC, Intel Xeon).", "levels of the glass in the DFT code, once with HSE06 and twice with dielectric-dependent PBE0, 6 runs (110 atoms): 382 to 676 s each on 16 vCPUs (AMD EPYC, Intel Xeon).", "melt and quench of the insulator on the channel with PET-MAD, 10 runs (284 atoms): 1,337 to 2,484 s each on 16 vCPUs (AMD EPYC).", "r²SCAN relaxation of the stack in the DFT code, 10 runs (380 atoms): 254 to 841 s each on 16 vCPUs (Intel Xeon)."]}